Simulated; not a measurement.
{"formula": "Si3N4", "space_group": "P31c", "property": "point defect", "of": {"defect": "K on Si's site", "site": ["Si", "6c", 0.082, 0.5125, 0]}, "method": {"name": "HSE06 supercell at one k-point, with the atoms relaxed from where r²SCAN left them after a search in PBEsol, and corrected for its size, with r²SCAN's changes of energy in a larger supercell of 168 atoms", "program": "VASP 6.6.1, with our DFT code for the band gap and the permittivities, and pydefect 0.10.1 for the correction", "known_error": "This sort of defect wasn't checked systematically, but donors' levels deeper than 0.1 eV were 0.3 eV from measured ones on average, and anion vacancies' 0.5 eV; those tests had no larger supercell and no relaxation in the hybrid. This method failed a later check on impurities of many sorts, though it would have passed without the cases in Ge. It missed 11 of 52 measured levels, and we allowed at most a fifth. With each missed one put at a band edge, it was off by 17% of the gap on average, and a guess of mid-gap by 24%. That leaves out 54 more, which it hadn't settled or hadn't been run for. Of the 33 in hosts other than Ge it missed 2, and was off by 9%, against that guess's 24%."}, "notes": ["The remaining notes are on the crystal's structure and ground state.", "The gap in r²SCAN is typically 20 to 30% too narrow, by our tests."], "caution": "Some of these results are doubtful; see the notes after them.", "structure": {"cell": {"a": 7.752, "c": 5.62}, "sites": [["Si", "6c", 0.082, 0.5125, 0], ["Si", "6c", 0.0863, 0.8329, 0.2921], ["N", "2a", 0, 0, 0.2927], ["N", "2b", "1/3", "2/3", 0.9444], ["N", "6c", 0.0034, 0.6852, 0.0386], ["N", "6c", 0.0455, 0.3902, 0.2727]], "relaxed_in": "r²SCAN", "starting_structure": "a calculated one from the Materials Project"}, "values": {"host_band_gap_eV": 6.13, "stable_charges": null, "transition_levels": [{"charges": "+1/0", "above_valence_band_eV": null, "below_conduction_band_eV": null}, {"charges": "0/-1", "above_valence_band_eV": 1.23, "below_conduction_band_eV": 4.91}, {"charges": "-1/-3", "above_valence_band_eV": 3.39, "below_conduction_band_eV": 2.74}]}, "ground_state": {"method": "r²SCAN", "program": "our DFT code", "energy_above_hull_meV_per_atom": 0, "magnetic_order": "none"}, "notes_on_the_results": {"notes": ["Charges from +1 to −3 were calculated, in a supercell of 84 atoms whose images lie 9.6 Å apart. There, at one mean-value k-point, away from Γ, VASP relaxed 89 defect structures with PBEsol, and then, with r²SCAN, the best at each charge that the defect held. A relaxation stops, often at its first step in the second functional, once it is predicted to gain under 4 meV more in the first or 8 meV in the second, and that gain is counted. One that runs out of steps may have up to 50 meV left. The size correction (after Kumagai and Oba) uses a static permittivity of 7.6 to 7.8 by axis. Each of two sites of Si had its own search through the charges. The numbers here are for the site Si1, on which the defect costs least in r²SCAN, to within 0.05 eV, at a charge of 0.", "VASP then relaxed the perfect cell and five of the defect's structures in HSE06, on the same lattice. The perfect cell's atoms moved by up to 0.01 Å, which gained 0.00 eV, and the defect's structures were given the same moves beforehand. The valence-band top is the perfect cell's highest level, moved by r²SCAN's step from its k-point to the true top, and the gap of 6.1 eV is HSE06's by our DFT code.", "The study in r²SCAN has these doubts. At a charge of +1, but for the move of the valence-band top to HSE06's, holes are bound hardly more deeply than in the perfect crystal, if at all, and may lie on the host. So that charge isn't counted. Whether a charge more positive than 0 is stable isn't known, since that turns on an energy that this method can't give. The hybrid started only from its structures, so a level beside a charge of +1 isn't settled here either.", "With r²SCAN, VASP also relaxed the states that are stable or nearly so in a larger supercell, of 168 atoms whose images lie 13.4 Å apart, and corrected them likewise. That changed their energies by −0.11 eV at +1, −0.04 eV at 0, −0.04 eV at −1, −0.08 eV at −2 and −0.19 eV at −3. HSE06 wasn't run in that cell, and its energies at those charges are given the same changes. A still larger cell might move a level by up to as much again, either way.", "As the Fermi level rises through the gap, the defect's charge seems to go from +1 to 0, then −1, then −3. (+1/0) isn't settled, and came out 0.41 eV above the valence-band top and 5.72 eV below the conduction-band bottom. (0/−1) lies 1.23 eV above the valence-band top and 4.91 eV below the conduction-band bottom. (−1/−3) lies 3.39 eV above the valence-band top and 2.74 eV below the conduction-band bottom. It takes more than one electron at once, but there the charge −2 lies 0.01 eV higher, so near that a negative U isn't shown.", "Counting from the valence-band top, the study from r²SCAN's energies, in the same gap, has (+1/0) at 0.53 eV; (0/−1) at 1.37 eV; (−1/−2) at 3.13 eV; (−2/−3) at 3.49 eV. Not all of that study's levels are settled.", "At a charge of −3, it has 7 N at 2.49 to 2.89 Å and 3 Si at 2.99 to 3.04 Å, where Si had 4 N at 1.74 Å and 3 Si at 2.96 to 3.10 Å (of which 1 N is now 4.23 Å away), and lies 2.4 Å off the site. At a charge of −1, it has 7 N at 2.52 to 2.94 Å and 3 Si at 3.01 Å, where Si had 4 N at 1.74 Å and 3 Si at 2.96 to 3.10 Å (of which 1 N is now 4.90 Å away), and lies 2.3 Å off the site, and one N atom has moved 0.9 Å away from the defect's site, and two N have formed a bond of 1.50 Å. At a charge of 0, with one unpaired electron and 73% of the atoms' spin on one N, it has 8 N at 2.51 to 3.02 Å and 3 Si at 2.99 to 3.04 Å, where Si had 4 N at 1.74 Å and 2 Si at 2.96 to 3.10 Å (of which 1 N is now 4.98 Å away), and lies 2.4 Å off the site, and one N atom has moved 1.0 Å away from the defect's site, and two N have formed a bond of 1.49 Å. At a charge of +1, with two unpaired electrons and 78% of the atoms' spin on two N, it has 10 N at 2.54 to 3.07 Å and 4 Si at 2.85 to 3.02 Å, where Si had 4 N at 1.74 Å and 2 Si at 2.95 to 3.02 Å (of which 2 N are now 3.50 to 4.66 Å away), and lies 2.9 Å off the site, and one N atom has moved 1.0 Å away from the defect's site, and two N have formed a bond of 1.49 Å.", "The defect's own relaxation in HSE06 gained 0.01 eV at +1, 0.15 eV at 0, 0.01 eV at −1, 0.01 eV at −2 and 0.01 eV at −3.", "The following capture's numbers are only for information, and aren't settled, since one of its two states isn't counted as stable. At a charge of −3 the defect can capture a hole from the valence-band top, which frees 3.38 eV. The atoms then move, by 3.1 amu^½ Å in mass-weighted distance, and give 1.01 eV to phonons, so the emission peaks at 2.36 eV. Of that relaxation, 0.31 eV is the correction for the cell's size, mostly for the ions' polarisation beyond it. The motion and its forces are only those within the cell. By the forces that set off that motion, the phonons' mean energy is 90 meV, and so the Huang–Rhys factor is 11. That makes the band 0.71 eV wide at half its height in the cold, and 0.73 eV at 300 K. The two states' parabolas cross 1.4 eV up, which is the classical barrier to capture without light. Any error in HSE06's gap passes into these energies. This capture is at the level (−2/−3), 3.38 eV above the valence-band top and 2.76 eV below the conduction-band bottom. That isn't among the levels above, since the state at a charge of −2 misses being stable by 0.01 eV where it comes nearest. In that state, with one unpaired electron and 75% of the atoms' spin on one N, it has 7 N at 2.53 to 2.97 Å and 3 Si at 2.98 to 3.02 Å, where Si had 4 N at 1.74 Å and 3 Si at 2.96 to 3.10 Å (of which 1 N is now 4.22 Å away), and lies 2.3 Å off the site.", "The levels on the other site are only for information, and are from r²SCAN's energies in the first supercell, counted from HSE06's valence-band top. On Si2 it costs 1.02 eV more in mid-gap, and has (+3/0) at 1.12 eV; (0/−1) at 1.68 eV; (−1/−2) at 2.25 eV; (−2/−3) at 3.00 eV.", "Each charge's spin was chosen at a k-point that splits degenerate levels, and in PBEsol unless another came close there, so a higher one may be the true one. At a charge of −3, −1, 0 and +1 it has moved so far that it is really an interstitial beside a vacancy. This K has no valence electron left to give once the defect's charge is −3, so at −1 the further holes are on the host's atoms. Only the nearest neighbours are listed, so longer bonds may be left out. An element's sites are numbered in the order in which the structure lists them.", "HSE06 often makes so wide a gap too narrow, by a few tenths of an eV or, in the widest, by over 2 eV, so levels may lie further from one edge or both than is given, and one just inside the true gap may be missed.", "Another form of this crystal is 3 meV per atom lower, so this one may be unstable to a distortion that this supercell can't hold.", "This defect has no settled list of stable charges in HSE06 or DD-RSH-CAM, so the functionals aren't compared on those, or on whether it has donor or acceptor levels. Of the levels that can be compared, (0/−1) differs most: r²SCAN, HSE06 and DD-RSH-CAM put it 22%, 20% and 28% of the way up their gaps, and differ by 8% of the gap. Levels that aren't settled in HSE06 or DD-RSH-CAM are left out of this comparison, and the functionals may differ more on those. These results aren't independent: each hybrid starts from r²SCAN's structures and spins and tries no other charge, and r²SCAN takes HSE06's band edges.", "Across a series of dopants on Si's site in this crystal, r²SCAN, HSE06 and DD-RSH-CAM mostly agree on the trend of the levels that all three give as values. Among 11 dopants, 38 pairs of those levels have the same charges and lie at least 5% of the gap apart in some functional, and all three put 37 of these pairs in the same order. That leaves out any level that one of them doesn't settle, on which they may agree less. On whether a dopant can turn positive, negative, both or neither anywhere in the gap, they agree for 6 of the 7 whose stable charges all three give."]}, "run_times": {"this_property": ["Our DFT code, r²SCAN single point (28 atoms, 36 k-points): 8 s on 4 vCPUs (AMD EPYC).", "Our DFT code, HSE06 single point with band energies (28 atoms, 24 k-points, bands at 1 k-point): 51 s on 16 vCPUs (AMD EPYC).", "Our DFT code, r²SCAN single point with band energies (28 atoms, 80 k-points, bands at 4 k-points): 10 s on 4 vCPUs (AMD EPYC).", "Our DFT code, r²SCAN DFPT Γ-point phonons, permittivity and Born charges with their ground state (28 atoms, 36 k-points, further k-points of its own for the field's response): 52 s on 16 vCPUs (AMD EPYC).", "pydefect, finite-size charge corrections, 105 runs: 2 to 3 s each on 4 vCPUs (AMD EPYC), summing to 4.0 min.", "Its runs, timed or not, include those on the perfect crystal, and the semilocal search for the defect's structures."]}}